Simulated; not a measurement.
{"formula": "YTaIr2Al", "space_group": "I-4m2", "property": "Bader charges", "method": {"name": "r²SCAN, with Bader's analysis of the density", "program": "our DFT code", "known_error": "In our tests on over 100 crystals, our DFT code's and VASP's mean charges of an element differed by 0.01 e in the median, and by about 0.3 e at most, in perchlorates, where our DFT code's match a calculation with all the electrons."}, "notes": ["A Bader charge is not an oxidation state: in a salt it's usually smaller, and in an alloy it also counts how the atoms share the space.", "Our own script averages the atoms' charges, and gives any maximum of the density on a bond between two like atoms of a non-metal or metalloid to those atoms.", "Electrons between the atoms, as in an electride, count as an atom's unless the density has a maximum there.", "The values leave out spin–orbit coupling."], "structure": {"cell": {"a": 4.11, "c": 11.28}, "sites": [["Y", "2a", 0, 0, 0], ["Ta", "2c", 0, 0.5, 0.25], ["Ir", "4e", 0, 0, 0.3861], ["Al", "2d", 0, 0.5, 0.75]], "relaxed_in": "r²SCAN", "starting_structure": "a calculated one from the Alexandria database"}, "values": {"mean_charges_e": {"Y": 1.82, "Ta": 1.27, "Ir": -2.51, "Al": 1.93}, "mean_basin_volumes_Å3": {"Y": 15.3, "Ta": 15.2, "Ir": 29.2, "Al": 6.4}}, "ground_state": {"method": "r²SCAN", "program": "our DFT code", "energy_above_hull_meV_per_atom": 38, "magnetic_order": "none"}, "run_times": {"this_property": ["Our DFT code, r²SCAN single point with Bader charges (5 atoms, 864 k-points): 20 s on 4 vCPUs (AMD EPYC)."]}}